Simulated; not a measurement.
{"formula": "MgAl2Se2S2", "space_group": "R-3m", "property": "dielectric response", "method": {"name": "r²SCAN perturbation theory for the field, and r²SCAN+rVV10 finite displacements for the vibrations, at 0 K", "program": "dft", "known_error": "In our tests against measurements, in r²SCAN, electronic permittivities of main-group and closed-shell compounds were typically 4% too high (65 crystals), and static ones under 20 were 4% off (85, mostly measured at room temperature)."}, "notes": ["The indices and the reflectance, at normal incidence, hold well below the gap and above the vibrations, and the polarisability is by Clausius and Mossotti's relation. A single permittivity is a mean over directions, and the single index and the reflectance follow from the mean electronic permittivity. The principal indices are listed lowest first, and the birefringence is their spread.", "Tensors have x along a and y in the plane of a and b, and a Born tensor is that of the atom at its site's listed position, with a row for each direction of the field.", "The listed frequencies are harmonic, at Γ and transverse, with each degenerate set given once. Stability away from Γ wasn't calculated.", "The remaining notes are on the crystal's structure and ground state.", "The gap in r²SCAN+rVV10 is typically 20 to 30% too narrow, by our tests."], "values": {"static_permittivity": 7.94, "electronic_permittivity": 4.86, "ionic_permittivity": 3.07, "refractive_index": 2.21, "principal_refractive_indices": [2.142, 2.236, 2.236], "birefringence": 0.094, "reflectance_below_the_gap": 0.141, "electronic_polarisability_Å3_per_formula_unit": 21.1, "static_permittivity_tensor": [[8.94, 0, 0], [0, 8.94, 0], [0, 0, 5.92]], "electronic_permittivity_tensor": [[5.0, 0, 0], [0, 5.0, 0], [0, 0, 4.59]], "born_charges_e": [{"site": "Mg", "mean": 2.21, "tensor": [[2.31, 0, 0], [0, 2.31, 0], [0, 0, 2.0]]}, {"site": "Al", "mean": 2.42, "tensor": [[2.57, 0, 0], [0, 2.57, 0], [0, 0, 2.11]]}, {"site": "Se", "mean": -1.66, "tensor": [[-2.08, 0, 0], [0, -2.08, 0], [0, 0, -0.82]]}, {"site": "S", "mean": -1.86, "tensor": [[-1.64, 0, 0], [0, -1.64, 0], [0, 0, -2.29]]}], "infrared_active_frequencies_cm-1": [68, 206, 274, 299, 346, 538], "permittivity_that_each_adds": [0.25, 0.08, 0.53, 1.85, 0.12, 0.24], "other_optical_frequencies_cm-1": [43, 103, 170, 284, 298, 584], "highest_polar_longitudinal_frequency_cm-1": 581}, "structure": {"cell": {"a": 3.799, "c": 37.658}, "sites": [["Mg", "3a", 0, 0, 0], ["Al", "6c", 0, 0, 0.2403], ["Se", "6c", 0, 0, 0.1218], ["S", "6c", 0, 0, 0.2977]], "relaxed_in": "r²SCAN+rVV10", "starting_structure": "a calculated one, made by putting other elements into a structure from the Materials Project or the Crystallography Open Database and relaxing it with the learned potential PET-OMat"}, "ground_state": {"method": "r²SCAN+rVV10", "program": "dft", "energy_above_hull_meV_per_atom": 2, "magnetic_order": "none"}, "notes_on_the_results": {"notes": ["Of the 3.07 that the ions add to the mean permittivity, 1.85 comes from the vibration at 299 cm⁻¹ (kinetic energy 72% Al and 23% Se), 0.53 from that at 274 cm⁻¹ (65% Mg and 30% S) and 0.25 from that at 68 cm⁻¹ (47% S, 24% Mg and 23% Se). The polar vibrations' mean frequency, weighted by what each adds and taken over inverse squares, is 191 cm⁻¹.", "The lowest optical vibration's kinetic energy is 75% Se and 25% Al, and the highest one's 59% Al and 40% S.", "The structure's symmetry forbids piezoelectricity."]}, "run_times": {"this_property": ["r²SCAN+rVV10 finite-difference Γ-point phonons with their ground state (7 atoms, 98 k-points): 18 s on 16 vCPUs (AMD EPYC).", "r²SCAN DFPT permittivity and Born charges with their ground state (7 atoms, 98 k-points, further k-points of its own for the field's response): 33 s on 4 vCPUs (AMD EPYC).", "Together these used 7.0 vCPU-minutes."]}}